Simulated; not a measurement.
{"formula": "Sr3Pt2Bi4", "space_group": "C2/m", "property": "relaxed structure and formation energy", "method": {"name": "r²SCAN+rVV10", "program": "dft"}, "notes": ["A learned potential took the relaxation's first steps, and DFT finished it. No distortion of lower symmetry was looked for, except any that an order of spins or orbitals brings, so the crystal may be unstable against one.", "The values with spin–orbit coupling rest on a further run, with no atom moved. All the others leave it out. In our tests on four compounds of Pb, formation energies lay 0.12 eV per atom below measured enthalpies on average without the coupling, and 0.03 below with it.", "The hull is built from a list of measured and predicted phases of these elements, in the same method. Most of those were relaxed by a learned potential and then loosely by DFT, which in a few left the potential's cell as it was.", "In our tests the cohesive energies of 22 transition metals missed by 0.4 eV per atom on average, and a compound carries its elements' errors in proportion.", "Without spin–orbit coupling, which lowers free atoms of Tl, Pb, Bi and Po, the cohesive energy is too high.", "The states at the Fermi level are averaged over about 0.1 eV.", "A label such as Sr1 counts that element's sites, in the structure's order.", "The formation energy is relative to fcc Sr (ferromagnetic in r²SCAN+rVV10, unlike the real metal; the moments lower that metal by about 8 meV per Sr atom), fcc Pt and rhombohedral Bi.", "Our list of phases has no other structure of this formula, so none was compared."], "values": {"formation_energy_eV_per_atom": -0.756, "energy_above_hull_meV_per_atom": 68, "cohesive_energy_eV_per_atom": 3.9, "band_gap_eV": 0.0, "states_at_fermi_level_per_eV_per_atom": 0.32, "unenhanced_sommerfeld_coefficient_mJ_per_K2_per_mol_of_atoms": 0.76, "density_g_per_cm3": 9.39, "volume_Å3_per_atom": 29.26, "magnetic_order": "none", "formation_energy_with_spin_orbit_eV_per_atom": -0.712, "band_gap_with_spin_orbit_eV": 0.0, "states_at_fermi_level_with_spin_orbit_per_eV_per_atom": 0.34, "dimensions_of_bonding": 3, "is_polar": false, "nearest_neighbours_Å": {"Pt–Bi": 2.76, "Sr–Pt": 3.03, "Sr–Bi": 3.41}, "neighbours": {"Sr1": "8 Bi (4 at 3.44, 2 at 3.54 and 2 at 3.79 Å) and 4 Sr at 4.16 Å", "Sr2": "4 Pt (1 at 3.03, 2 at 3.39 and 1 at 3.90 Å), 8 Bi at 3.41 to 3.87 Å and 2 Sr at 4.16 Å [1 more Bi at 4.59 Å]", "Pt": "4 Bi (2 at 2.76, 1 at 2.84 and 1 at 2.94 Å), 2 Pt at 2.91 Å and 4 Sr (1 at 3.03, 2 at 3.39 and 1 at 3.90 Å)", "Bi1": "3 Pt (2 at 2.76 and 1 at 2.84 Å), 4 Sr (2 at 3.41, 1 at 3.54 and 1 at 3.63 Å) and 1 Bi at 3.45 Å [2 more Sr at 3.84 Å]", "Bi2": "1 Pt at 2.94 Å, 2 Bi at 3.38 Å and 6 Sr at 3.44 to 3.87 Å [1 more Sr at 4.59 Å]"}, "lowest_mixture_of_other_formulas": [{"formula": "SrPtBi", "space_group": "Pnma", "share_of_atoms": 0.6, "formation_energy_eV_per_atom": -0.868, "structure_is_from": "Alexandria"}, {"formula": "Sr2Bi3", "space_group": "Pnna", "share_of_atoms": 0.333, "formation_energy_eV_per_atom": -0.855, "structure_is_from": "the Materials Project"}, {"formula": "PtBi2", "space_group": "Pbca", "share_of_atoms": 0.067, "formation_energy_eV_per_atom": -0.274, "structure_is_from": "the Materials Project"}], "energy_above_that_mixture_meV_per_atom": 68}, "structure": {"cell": {"a": 11.894, "b": 4.719, "c": 9.514, "beta": 99.53}, "sites": [["Sr", "2a", 0, 0, 0], ["Sr", "4i", 0.3802, 0, 0.3039], ["Pt", "4i", 0.2894, 0, 0.5833], ["Bi", "4i", 0.089, 0, 0.3741], ["Bi", "4i", 0.2929, 0, 0.8933]], "relaxed_in": "r²SCAN+rVV10", "before_relaxation": {"source": "a calculated one from the Alexandria database", "space_group": "C2/m", "cell": {"a": 11.995, "b": 4.781, "c": 9.665, "beta": 98.56}, "sites": [["Sr", "2a", 0, 0, 0], ["Sr", "4i", 0.38, 0, 0.3043], ["Pt", "4i", 0.2875, 0, 0.5835], ["Bi", "4i", 0.0907, 0, 0.3735], ["Bi", "4i", 0.2931, 0, 0.8926]]}}, "notes_on_the_results": {"notes": ["No lower state came from starting with parallel or opposed spins."], "on_the_method": {"known_error": "On compounds with a large volume per atom in our tests, it missed measured formation enthalpies by 0.06 eV per atom and volumes by 1.7% on average. Its competing phases and elements may have used any of our builds. Put on one zero, their energies agreed within 0.13 meV per atom in nine of ten, but about one magnetic run in fifty ended in another state."}}, "run_times": {"relaxation_and_ground_state": ["The learned potential PET-MAD, first guess at the structure, which DFT may not use (9 atoms): 13 s on 4 vCPUs (AMD EPYC).", "r²SCAN+rVV10 single point, 4 runs (9 atoms): from 12 s (36 k-points, spin-polarised) to 16 s (144 k-points, light settings) on 4 vCPUs (AMD EPYC), summing to 55 s.", "r²SCAN+rVV10 single point, 9 runs: from 7 s (9 atoms, 192 k-points, light settings) to 24 s (18 atoms, 96 k-points, spin-polarised, light settings) on 16 vCPUs (AMD EPYC), summing to 1.9 min.", "r²SCAN+rVV10 relaxation (9 atoms, 162 k-points, 7 steps): 18 s on 16 vCPUs (AMD EPYC).", "r²SCAN+rVV10 single point with band energies (9 atoms, 200 k-points, bands at 234 k-points): 13 s on 16 vCPUs (AMD EPYC).", "r²SCAN+rVV10 single point with density of states (9 atoms, 100 k-points, 800-point k-mesh for the density of states): 17 s on 16 vCPUs (AMD EPYC).", "r²SCAN+rVV10+SOC single point with density of states (9 atoms, 100 k-points, 800-point k-mesh for the density of states): 47 s on 16 vCPUs (AMD EPYC).", "Together these used 60 vCPU-minutes."]}}